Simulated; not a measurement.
{"formula": "Ti2CuGe2", "space_group": "C2/m", "property": "relaxed structure and formation energy", "method": {"name": "r²SCAN", "program": "dft", "known_error": "On alloys and other crystals with few anions or none in our tests, it missed measured formation enthalpies by 0.05 eV per atom and volumes by 1.5% on average. Its competing phases and elements may have used any of our builds. Put on one zero, their energies agreed within 0.13 meV per atom in nine of ten, but about one magnetic run in fifty ended in another state."}, "notes": ["A learned potential took the relaxation's first steps, and DFT finished it. No distortion of lower symmetry was looked for, except any that an order of spins or orbitals brings, so the crystal may be unstable against one.", "The hull is built from a list of measured and predicted phases of these elements, in the same method. Most of those were relaxed by a learned potential and then loosely by DFT, which in a few left the potential's cell as it was.", "In our tests the cohesive energies of 22 transition metals missed by 0.4 eV per atom on average, and a compound carries its elements' errors in proportion.", "The states at the Fermi level are averaged over about 0.1 eV.", "A label such as Ti1 counts that element's sites, in the structure's order.", "The formation energy is relative to ω-Ti (lower in r²SCAN than its usual form), fcc Cu and diamond Ge.", "Our list of phases has no other structure of this formula, so none was compared."], "structure": {"cell": {"a": 9.752, "b": 3.758, "c": 9.251, "beta": 116.94}, "sites": [["Ti", "4i", 0.0119, 0, 0.1769], ["Ti", "4i", 0.1894, 0, 0.6065], ["Cu", "4i", 0.2969, 0, 0.164], ["Ge", "4i", 0.3564, 0, 0.9326], ["Ge", "4i", 0.4585, 0, 0.6095]], "relaxed_in": "r²SCAN", "before_relaxation": {"source": "a calculated one from the Alexandria database", "space_group": "C2/m", "cell": {"a": 9.816, "b": 3.796, "c": 9.282, "beta": 116.7}, "sites": [["Ti", "4i", 0.0107, 0, 0.1761], ["Ti", "4i", 0.1878, 0, 0.6051], ["Cu", "4i", 0.2971, 0, 0.1653], ["Ge", "4i", 0.3561, 0, 0.9315], ["Ge", "4i", 0.4569, 0, 0.6096]]}}, "values": {"formation_energy_eV_per_atom": -0.484, "energy_above_hull_meV_per_atom": 70, "cohesive_energy_eV_per_atom": 4.69, "band_gap_eV": 0.0, "states_at_fermi_level_per_eV_per_atom": 0.54, "unenhanced_sommerfeld_coefficient_mJ_per_K2_per_mol_of_atoms": 1.28, "density_g_per_cm3": 6.69, "volume_Å3_per_atom": 15.11, "magnetic_order": "none", "dimensions_of_bonding": 3, "is_polar": false, "nearest_neighbours_Å": {"Cu–Ge": 2.31, "Ti–Ge": 2.61}, "neighbours": {"Ti1": "6 Ge (2 at 2.65, 2 at 2.72 and 2 at 2.80 Å), 3 Cu (2 at 2.78 and 1 at 2.84 Å) and 4 Ti (1 at 3.18, 2 at 3.28 and 1 at 3.38 Å) [1 more Cu at 3.23 Å]", "Ti2": "6 Ge at 2.61 to 2.94 Å, 2 Cu at 2.79 Å and 6 Ti at 3.28 to 3.38 Å", "Cu": "4 Ge (2 at 2.31, 1 at 2.36 and 1 at 2.46 Å) and 5 Ti (2 at 2.78, 2 at 2.79 and 1 at 2.84 Å)", "Ge1": "3 Cu (2 at 2.31 and 1 at 2.46 Å), 1 Ge at 2.50 Å and 5 Ti (1 at 2.70, 2 at 2.72 and 2 at 2.80 Å)", "Ge2": "1 Cu at 2.36 Å, 1 Ge at 2.50 Å and 7 Ti at 2.61 to 2.94 Å"}, "shortest_distances_of_other_pairs_Å": {"Cu–Cu": 3.33}, "lowest_mixture_of_other_formulas": [{"formula": "TiCuGe", "space_group": "I4/mmm", "share_of_atoms": 0.6, "formation_energy_eV_per_atom": -0.483, "structure_is_by_analogy": true}, {"formula": "Ti5Ge4", "space_group": "Pnma", "share_of_atoms": 0.36, "formation_energy_eV_per_atom": -0.737, "structure_is_from": "the Materials Project"}, {"formula": "Ge", "share_of_atoms": 0.04}], "energy_above_that_mixture_meV_per_atom": 70}, "notes_on_the_results": {"notes": ["No lower state came from starting with parallel or opposed spins."]}, "run_times": {"relaxation_and_ground_state": ["The learned potential PET-MAD, first guess at the structure, which DFT may not use (10 atoms): 13 s on 4 vCPUs (AMD EPYC).", "r²SCAN single point, 3 runs (10 atoms): from 15 s (64 k-points, spin-polarised) to 18 s (240 k-points, light settings) on 4 vCPUs (AMD EPYC), summing to 50 s.", "r²SCAN single point, 9 runs: from 8 s (10 atoms, 240 k-points, spin-polarised, light settings) to 19 s (20 atoms, 120 k-points, spin-polarised, light settings) on 16 vCPUs (AMD EPYC), summing to 1.9 min.", "r²SCAN relaxation (10 atoms, 288 k-points, 7 steps): 16 s on 16 vCPUs (AMD EPYC).", "r²SCAN single point with band energies (10 atoms, 384 k-points, bands at 432 k-points): 18 s on 16 vCPUs (AMD EPYC).", "Together these used 43 vCPU-minutes."]}}